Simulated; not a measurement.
{"formula": "Mg2AlVO6", "space_group": "R3", "property": "dielectric response", "method": {"name": "r²SCAN perturbation theory, at 0 K", "program": "dft", "known_error": "In our tests against measurements, in r²SCAN, electronic permittivities under 5, in transition metals' compounds, were typically 10% off (4 crystals), and static ones from 20 to 40 were 16% off (20, mostly measured at room temperature)."}, "notes": ["The indices and the reflectance, at normal incidence, hold well below the gap and above the vibrations, and the polarisability is by Clausius and Mossotti's relation. A single permittivity is a mean over directions, and the single index and the reflectance follow from the mean electronic permittivity. The principal indices are listed lowest first, and the birefringence is their spread.", "Tensors have x along a and y in the plane of a and b, and a Born tensor is that of the atom at its site's listed position, with a row for each direction of the field. An element's sites are numbered in the structure's order.", "The listed frequencies are harmonic, at Γ and transverse, with each degenerate set given once. Stability away from Γ wasn't calculated.", "The static permittivity is for a cell that keeps its shape, so it leaves out any part from a piezoelectric strain.", "The remaining notes are on the crystal's structure and ground state.", "In our tests on thirteen oxides of pentavalent V, the gap in r²SCAN was from 13% narrower than the measured one to 30% wider, and more often wider."], "caution": "Some of these results are doubtful; see the notes after them.", "values": {"static_permittivity": 20.8, "electronic_permittivity": 4.89, "ionic_permittivity": 15.9, "refractive_index": 2.21, "principal_refractive_indices": [2.209, 2.213, 2.213], "birefringence": 0.004, "reflectance_below_the_gap": 0.142, "electronic_polarisability_Å3_per_formula_unit": 12.8, "static_permittivity_tensor": [[19.3, 0, 0], [0, 19.3, 0], [0, 0, 23.8]], "electronic_permittivity_tensor": [[4.9, 0, 0], [0, 4.9, 0], [0, 0, 4.88]], "born_charges_e": [{"site": "Mg1", "mean": 2.19, "tensor": [[2.01, 0.43, 0], [-0.43, 2.01, 0], [0, 0, 2.55]]}, {"site": "Mg2", "mean": 2.05, "tensor": [[2.35, -0.08, 0], [0.08, 2.35, 0], [0, 0, 1.46]]}, {"site": "Al", "mean": 3.92, "tensor": [[3.84, -0.96, 0], [0.96, 3.84, 0], [0, 0, 4.09]]}, {"site": "V", "mean": 5.57, "tensor": [[5.9, 0.44, 0], [-0.44, 5.9, 0], [0, 0, 4.93]]}, {"site": "O1", "mean": -2.29, "tensor": [[-2.7, 0.18, -0.8], [0.06, -1.77, 0.27], [-0.8, 0.3, -2.39]]}, {"site": "O2", "mean": -2.29, "tensor": [[-1.63, 0.63, 0.31], [0.63, -3.3, -1.01], [0.52, -1.15, -1.94]]}], "infrared_active_frequencies_cm-1": [245, 252, 267, 281, 327, 337, 347, 392, 403, 446, 462, 470, 513, 562, 625, 642, 673, 803], "permittivity_that_each_adds": [3.32, 0.17, 5.07, 0.55, 0.04, 0.26, 0.67, 0.92, 0.5, 2.8, 0.0, 0.13, 0.45, 0.08, 0.32, 0.52, 0.14, 0.0], "other_optical_frequencies_cm-1": [], "highest_polar_longitudinal_frequency_cm-1": 832}, "structure": {"cell": {"a": 4.979, "c": 13.22}, "sites": [["Mg", "3a", 0, 0, 0], ["Mg", "3a", 0, 0, 0.4904], ["Al", "3a", 0, 0, 0.7127], ["V", "3a", 0, 0, 0.2098], ["O", "9b", 0.0509, 0.7027, 0.7738], ["O", "9b", 0.0534, 0.3372, 0.2735]], "relaxed_in": "r²SCAN", "starting_structure": "a calculated one from the Alexandria database"}, "ground_state": {"method": "r²SCAN", "program": "dft", "energy_above_hull_meV_per_atom": 113, "magnetic_order": "none"}, "notes_on_the_results": {"notes": ["The k-mesh may be coarse for the vibrations. It wasn't refined further, since a small error in their forces would change the static permittivity by under 4%.", "Of the 15.9 that the ions add to the mean permittivity, 5.07 comes from the vibration at 267 cm⁻¹ (kinetic energy 52% O, 26% Al and 14% V), 3.32 from that at 245 cm⁻¹ (75% O and 12% Mg) and 2.80 from that at 446 cm⁻¹ (60% O and 33% Mg). The polar vibrations' mean frequency, weighted by what each adds and taken over inverse squares, is 304 cm⁻¹.", "The lowest optical vibration's kinetic energy is 75% O and 12% Mg, and the highest one's 95% O."]}, "run_times": {"this_property": ["r²SCAN DFPT Γ-point phonons, permittivity and Born charges with their ground state (10 atoms, 196 k-points, further k-points of its own for the field's response): 24 s on 16 vCPUs (Intel Xeon)."]}}